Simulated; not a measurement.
{"formula": "MgTiZn3", "space_group": "P-1", "property": "relaxed structure and formation energy", "method": {"name": "r²SCAN", "program": "dft", "known_error": "On alloys and other crystals with few anions or none in our tests, it missed measured formation enthalpies by 0.05 eV per atom and volumes by 1.5% on average. Its competing phases and elements may have used any of our builds. Put on one zero, their energies agreed within 0.13 meV per atom in nine of ten, but about one magnetic run in fifty ended in another state."}, "notes": ["A learned potential took the relaxation's first steps, and DFT finished it. No distortion of lower symmetry was looked for, except any that an order of spins or orbitals brings, so the crystal may be unstable against one.", "The hull is built from a list of measured and predicted phases of these elements, in the same method. Most of those were relaxed by a learned potential and then loosely by DFT, which in a few left the potential's cell as it was.", "In our tests the cohesive energies of 22 transition metals missed by 0.4 eV per atom on average, and a compound carries its elements' errors in proportion.", "The states at the Fermi level are averaged over about 0.1 eV.", "A label such as Zn1 counts that element's sites, in the structure's order.", "The formation energy is relative to hcp Mg, ω-Ti (lower in r²SCAN than its usual form) and hcp Zn.", "Our list of phases has no other structure of this formula, so none was compared.", "r²SCAN can give a metal moments that are too large, or that the real one lacks, and can choose the wrong order."], "caution": "Some of these results are doubtful; see the notes after them.", "values": {"formation_energy_eV_per_atom": -0.084, "energy_above_hull_meV_per_atom": 139, "cohesive_energy_eV_per_atom": 2.25, "band_gap_eV": 0.0, "states_at_fermi_level_per_eV_per_atom": 0.44, "unenhanced_sommerfeld_coefficient_mJ_per_K2_per_mol_of_atoms": 1.04, "density_g_per_cm3": 5.64, "volume_Å3_per_atom": 15.8, "magnetic_order": "antiferromagnetic", "kind_of_order_is_decided_in_this_method": false, "net_moment_μB_per_formula_unit": 0.0, "dimensions_of_bonding": 3, "is_polar": false, "nearest_neighbours_Å": {"Zn–Zn": 2.58, "Mg–Zn": 2.66, "Ti–Zn": 2.73}, "neighbours": {"Mg": "9 Zn at 2.66 to 3.02 Å, 3 Ti (1 at 3.11, 1 at 3.13 and 1 at 3.15 Å) and 1 Mg at 3.12 Å", "Ti": "9 Zn at 2.73 to 3.07 Å, 2 Ti at 2.73 and 3.36 Å and 3 Mg (1 at 3.11, 1 at 3.13 and 1 at 3.15 Å)", "Zn1": "4 Zn (1 at 2.58, 1 at 2.65 and 2 at 2.71 Å), 3 Ti (1 at 2.73, 1 at 2.77 and 1 at 2.86 Å) and 3 Mg (1 at 2.75, 1 at 2.84 and 1 at 2.97 Å)", "Zn2": "3 Mg (1 at 2.66, 1 at 2.67 and 1 at 2.74 Å), 3 Zn (1 at 2.69, 1 at 2.71 and 1 at 3.04 Å) and 4 Ti at 2.75 to 2.86 Å", "Zn3": "6 Zn at 2.58 to 3.04 Å, 3 Mg (1 at 2.75, 1 at 2.76 and 1 at 3.02 Å) and 2 Ti at 2.80 and 3.07 Å"}, "lowest_mixture_of_other_formulas": [{"formula": "TiZn2", "space_group": "P6_3/mmc", "share_of_atoms": 0.6, "formation_energy_eV_per_atom": -0.29, "structure_is_from": "the Materials Project"}, {"formula": "MgZn2", "space_group": "P6_3/mmc", "share_of_atoms": 0.3, "formation_energy_eV_per_atom": -0.165, "structure_is_from": "the Materials Project"}, {"formula": "Mg", "share_of_atoms": 0.1}], "energy_above_that_mixture_meV_per_atom": 139}, "structure": {"cell": {"a": 4.462, "b": 5.552, "c": 6.712, "alpha": 97.68, "beta": 104.8, "gamma": 94.97}, "sites": [["Mg", "2i", 0.1418, 0.4228, 0.2158], ["Ti", "2i", 0.3182, 0.8642, 0.5903], ["Zn", "2i", 0.0609, 0.9208, 0.1874], ["Zn", "2i", 0.2761, 0.3587, 0.6253], ["Zn", "2i", 0.4631, 0.7669, 0.001]], "relaxed_in": "r²SCAN", "before_relaxation": {"source": "a calculated one from the Alexandria database", "space_group": "C2/m", "cell": {"a": 13.494, "b": 4.365, "c": 5.586, "beta": 97.79}, "sites": [["Mg", "4i", 0.1072, 0, 0.424], ["Ti", "4i", 0.2951, 0, 0.8548], ["Zn", "4i", 0.0989, 0, 0.9243], ["Zn", "4i", 0.3098, 0, 0.3463], ["Zn", "4i", 0.4972, 0, 0.7687]]}}, "notes_on_the_results": {"notes": ["The crystal's relaxation began in space group C2/m with 10 atoms in the primitive cell, and didn't keep that symmetry.", "The magnetic order is undecided, since the lowest states are too close to rank with confidence.", "The pattern of the opposed spins is in doubt, since the order that was lowest in rougher runs seems to lack a change of structure by which the ground state gained.", "Against the structure on which the magnetic orders were first compared, the lowest one's relaxation strains the crystal by up to 7.1% and shifts atoms by up to 0.19 Å."]}, "run_times": {"relaxation_and_ground_state": ["The learned potential PET-MAD, first guess at the structure, which DFT may not use (10 atoms): 12 s on 4 vCPUs (AMD EPYC).", "r²SCAN single point, 2 runs (10 atoms): 13 s (64 k-points, spin-polarised) and 18 s (192 k-points, light settings) on 4 vCPUs (Intel Xeon).", "r²SCAN single point, 24 runs (spin-polarised): from 4 s (10 atoms, 192 k-points, light settings) to 85 s (20 atoms, 320 k-points) on 16 vCPUs, summing to 11 min.", "r²SCAN relaxation, 5 runs (spin-polarised): from 21 s (10 atoms, 240 k-points, 8 steps) to 3.8 min (20 atoms, 150 k-points, 9 steps) on 16 vCPUs, summing to 7.8 min.", "r²SCAN single point (20 atoms, 96 k-points, spin-polarised, light settings): 5.7 min on 16 vCPUs (Intel Xeon).", "r²SCAN single point with band energies (20 atoms, 320 k-points, bands at 394 k-points, spin-polarised): 2.2 min on 16 vCPUs (Intel Xeon).", "Together these used 7.1 vCPU-hours."]}}